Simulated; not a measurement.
{"formula": "Hf3PdPt2ZnIn2", "space_group": "Amm2", "property": "relaxed structure and formation energy", "method": {"name": "r²SCAN", "program": "dft", "known_error": "On alloys and other crystals with few anions or none in our tests, it missed measured formation enthalpies by 0.05 eV per atom and volumes by 1.5% on average. Its competing phases and elements may have used any of our builds. Put on one zero, their energies agreed within 0.13 meV per atom in nine of ten, but about one magnetic run in fifty ended in another state."}, "notes": ["A learned potential took the relaxation's first steps, and DFT finished it. No distortion of lower symmetry was looked for, except any that an order of spins or orbitals brings, so the crystal may be unstable against one.", "The values with spin–orbit coupling rest on a further run, with no atom moved. All the others leave it out.", "The hull is built from a list of measured and predicted phases of these elements, in the same method. Most of those were relaxed by a learned potential and then loosely by DFT, which in a few left the potential's cell as it was.", "In our tests the cohesive energies of 22 transition metals missed by 0.4 eV per atom on average, and a compound carries its elements' errors in proportion.", "The states at the Fermi level are averaged over about 0.1 eV.", "A label such as Hf1 counts that element's sites, in the structure's order.", "Our list of phases has no other structure of this formula, so none was compared."], "values": {"formation_energy_eV_per_atom": -0.809, "energy_above_hull_meV_per_atom": 0, "cohesive_energy_eV_per_atom": 5.34, "band_gap_eV": 0.0, "states_at_fermi_level_per_eV_per_atom": 0.23, "unenhanced_sommerfeld_coefficient_mJ_per_K2_per_mol_of_atoms": 0.53, "density_g_per_cm3": 13.33, "volume_Å3_per_atom": 18.37, "magnetic_order": "none", "formation_energy_with_spin_orbit_eV_per_atom": -0.809, "band_gap_with_spin_orbit_eV": 0.0, "states_at_fermi_level_with_spin_orbit_per_eV_per_atom": 0.22, "dimensions_of_bonding": 3, "is_polar": true, "nearest_neighbours_Å": {"Pd–Zn": 2.56, "Pd–In": 2.68, "Pt–Zn": 2.69, "Hf–Pt": 2.76}, "neighbours": {"Hf1": "4 Pt at 2.82 Å, 2 Zn at 2.86 Å, 4 In at 3.20 Å, 1 Pd at 3.25 Å and 2 Hf at 3.43 Å", "Hf2": "4 Pt (2 at 2.76 and 2 at 2.99 Å), 1 Pd at 2.84 Å, 2 Zn at 3.05 Å, 4 In (2 at 3.09 and 2 at 3.17 Å) and 2 Hf at 3.43 Å", "Pd": "2 Zn at 2.56 Å, 4 In at 2.68 Å and 3 Hf (2 at 2.84 and 1 at 3.25 Å)", "Pt": "1 Zn at 2.69 Å, 6 Hf (2 at 2.76, 2 at 2.82 and 2 at 2.99 Å) and 2 In at 2.78 and 2.80 Å", "Zn": "2 Pd at 2.56 Å, 2 Pt at 2.69 Å and 6 Hf (2 at 2.86 and 4 at 3.05 Å)", "In": "2 Pd at 2.68 Å, 2 Pt at 2.78 and 2.80 Å, 6 Hf (2 at 3.09, 2 at 3.17 and 2 at 3.20 Å) and 3 In (1 at 3.42 and 2 at 3.43 Å)"}, "shortest_distances_of_other_pairs_Å": {"Pd–Pd": 3.43, "Pt–Pt": 3.43, "Zn–Zn": 3.43, "Zn–In": 3.5}, "lowest_mixture_of_other_formulas": [{"formula": "HfPtZn", "space_group": "Cmcm", "share_of_atoms": 0.333, "formation_energy_eV_per_atom": -0.908, "structure_is_by_analogy": true}, {"formula": "HfPdIn", "space_group": "P-62c", "share_of_atoms": 0.29, "formation_energy_eV_per_atom": -0.609, "structure_is_by_analogy": true}, {"formula": "Hf2Pt2In", "space_group": "P4_2/mnm", "share_of_atoms": 0.278, "formation_energy_eV_per_atom": -1.033, "structure_is_by_analogy": true}, {"formula": "Hf2In5", "space_group": "P4/mbm", "share_of_atoms": 0.051, "formation_energy_eV_per_atom": -0.251, "structure_is_from": "the Materials Project"}, {"formula": "Pd3In7", "space_group": "Im-3m", "share_of_atoms": 0.048, "formation_energy_eV_per_atom": -0.458, "structure_is_from": "the Materials Project"}], "energy_above_that_mixture_meV_per_atom": -8}, "structure": {"cell": {"a": 3.432, "b": 12.951, "c": 7.441}, "sites": [["Hf", "2a", 0, 0, 0], ["Hf", "4d", 0, 0.1911, 0.3752], ["Pd", "2a", 0, 0, 0.5635], ["Pt", "4e", 0.5, 0.1654, 0.0887], ["Zn", "2b", 0.5, 0, 0.3083], ["In", "4e", 0.5, 0.1319, 0.719]], "relaxed_in": "r²SCAN", "before_relaxation": {"source": "a calculated one from the Open Quantum Materials Database", "space_group": "Amm2", "cell": {"a": 3.446, "b": 13.04, "c": 7.492}, "sites": [["Hf", "2a", 0, 0, 0], ["Hf", "4d", 0, 0.1911, 0.3734], ["Pd", "2a", 0, 0, 0.5618], ["Pt", "4e", 0.5, 0.1654, 0.0876], ["Zn", "2b", 0.5, 0, 0.3068], ["In", "4e", 0.5, 0.1323, 0.7179]]}}, "notes_on_the_results": {"notes": ["The formation energy is relative to hcp Hf, fcc Pd (ferromagnetic in r²SCAN, unlike the real metal; the moments lower that metal by about 10 meV per Pd atom), fcc Pt, hcp Zn and tetragonal In.", "No lower state came from starting with parallel spins.", "Its electrons could fill whole bands, but these overlap the next by at least 1.59 eV."]}, "run_times": {"relaxation_and_ground_state": ["The learned potential PET-MAD, first guess at the structure, which DFT may not use (9 atoms): 10 s on 4 vCPUs (Intel Xeon).", "r²SCAN single point, 5 runs (9 atoms): from 26 s (63 k-points, spin-polarised) to 71 s (540 k-points) on 4 vCPUs, summing to 3.4 min.", "r²SCAN relaxation (9 atoms, 210 k-points, 5 steps): 17 s on 16 vCPUs (AMD EPYC).", "r²SCAN single point with band energies (9 atoms, 288 k-points, bands at 228 k-points): 21 s on 16 vCPUs (AMD EPYC).", "r²SCAN single point with density of states (9 atoms, 144 k-points, 1,152-point k-mesh for the density of states): 16 s on 16 vCPUs (AMD EPYC).", "r²SCAN+SOC single point with density of states (9 atoms, 144 k-points, 1,152-point k-mesh for the density of states): 61 s on 16 vCPUs (Intel Xeon).", "Together these used 45 vCPU-minutes."]}}